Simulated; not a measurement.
{"formula": "Ba4GeP4", "space_group": "P4_2/nmc", "property": "Bader charges", "method": {"name": "r²SCAN+rVV10, with Bader's analysis of the density", "program": "our DFT code", "known_error": "In our tests on over 100 crystals, our DFT code's and VASP's mean charges of an element differed by 0.01 e in the median, and by about 0.3 e at most, in perchlorates, where our DFT code's match a calculation with all the electrons."}, "notes": ["A Bader charge is not an oxidation state: in a salt it's usually smaller, and in an alloy it also counts how the atoms share the space.", "Our own script averages the atoms' charges, and gives any maximum of the density on a bond between two like atoms of a non-metal or metalloid to those atoms."], "caution": "The crystal's structure or ground state is in some doubt; see the notes after the results.", "structure": {"origin_choice": 2, "cell": {"a": 9.17, "c": 6.686}, "sites": [["Ba", "8g", 0.25, 0.019, 0.5682], ["Ge", "2a", 0.75, 0.25, 0.75], ["P", "8g", 0.25, 0.5322, 0.0547]], "relaxed_in": "r²SCAN+rVV10", "starting_structure": "a calculated one from the Alexandria database"}, "values": {"mean_charges_e": {"Ba": 1.34, "Ge": 0.5, "P": -1.46}, "mean_basin_volumes_Å3": {"Ba": 29.2, "Ge": 15.4, "P": 37.2}}, "ground_state": {"method": "r²SCAN+rVV10", "program": "our DFT code", "energy_above_hull_meV_per_atom": 31, "magnetic_order": "none"}, "notes_on_the_results": {"notes": ["The remaining notes are on the crystal's structure and ground state.", "The crystal lies 31 meV per atom above another structure of this formula, one from the Materials Project in space group P-43n.", "At its size, the gap in r²SCAN+rVV10 is typically 20 to 40% too narrow, by our tests, and can be under half the real one."]}, "run_times": {"this_property": ["Our DFT code, r²SCAN+rVV10 single point with Bader charges (18 atoms, 72 k-points): 45 s on 4 vCPUs (AMD EPYC)."]}}